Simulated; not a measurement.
{"material": "amorphous Sr₀.₈La₀.₂O₀.₈N₀.₂ on monolayer MoS₂", "family": "amorphous insulators on monolayer channels", "design": {"channel": "MoS2", "host": "Sr", "guest": "La", "share": 0.2, "nitrogen": 0.2}, "what": "one periodic stack of partly crystallised Sr₀.₈La₀.₂O₀.₈N₀.₂ and monolayer MoS₂, with two interfaces", "formula": "La11Mo12Sr44H8N11O48S24", "method": "A stack is periodic, with one perfect trigonal prismatic sheet of 12 formula units between the two faces of a film of the insulator. The film was melted and quenched alone by the learned potential PET-MAD, with every mass set to 25 u, and four hydrogens on each face, which extra anions balance (two H₂O in an oxide). Restraints kept it within 21 Å, the anions apart, and each hydrogen on an anion near its face. That potential, with D3's dispersion, laid the sheet on the film and set the stack's height. Then r²SCAN+rVV10 relaxed its atoms for up to about eight steps at Γ, and r²SCAN at one other k-point lined up the sheet and the film's middle by the potentials at their atoms. The insulator's edges are medians over 6 cells of the glass alone, which PET-MAD quenched and r²SCAN relaxed. They are from PBE0 with 1/ε∞ of exact exchange, in one snapshot of PET-MAD's zero-point and 300 K vibrations. The sheet is cut from the 2H crystal, as r²SCAN+rVV10 relaxes that. Its edges are the free sheet's in HSE06, each moved as spin–orbit coupling moves r²SCAN's. The code is our DFT code, but for the crystal, the spin–orbit shifts and the glass's ε∞, which are VASP's.", "check_against_measurements": {"summary": "This method failed its check, against 20 barriers for holes by photoemission on MoS₂ and WS₂ of one or more layers. A change of insulator was 1.31 eV off (root mean square), where 0.5 was allowed and predicting no change gives 1.28. The values were 1.0 eV off, and the worst, one each of TiO₂ and ZnO, 2.5 eV. Three changes of channel on silica were 0.95 eV off, against 0.57. Six conduction edges by internal photoemission were from 0.4 eV too low to 1.4 eV too high. These figures are from before hydrogen was tethered to the anions in the melt. The channel's gap, which the barrier for electrons subtracts, is unchecked, as are the density, the permittivity and the bonds.", "properties": {}}, "caveats": ["The barriers rest on the dipoles of the film's faces, which the potential and the assumed amount of hydrogen set, and the standard errors leave that out. The potential feels no long-range field, and nothing keeps a film unpolarised. So a stack's barriers are for the film's middle, between faces whose own can differ by 2 eV. An insulator that is grown on a sheet may meet it quite differently, and its screening of the sheet's gap isn't included.", "A stack has a gap if r²SCAN gives it over 0.3 eV at its one k-point. The others are averaged in, and the mean is unsound if they are the majority.", "By our own rule, a cell is partly crystallised if its cations' strongest Bragg peak is over half a perfect crystal's. Glassy ones have 0.15 to 0.4 of it, and some lie between.", "The hybrid's gaps of these glasses can miss those of real films by about 2 eV either way. Silica's is 9.9 eV against a measured 8.9 (Afanas'ev and Stesmans, 2000).", "The quick quench leaves defects in some films, such as molecules of water, or silicon with under four anions."], "caution": "Some of these results are doubtful; see the notes after them.", "this_stack": {"electron_barrier_ev": null, "hole_barrier_ev": null, "r2scan_gap_at_one_k_point_ev": 0.04}, "mean_of_all_stacks": {"electron_barrier_ev": null, "hole_barrier_ev": null, "percent_with_a_gap": 0.0}, "partly_crystallised": true, "strongest_bragg_peak_of_the_cations": 0.939, "closest_pair_across_without_hydrogen": {"atoms": "S–O", "angstrom": 2.79}, "hydrogens_on_no_anion": 0, "oxygens_with_two_or_more_hydrogens": 0, "quench_ps": 15.0, "structure_from_learned_potential": {"lattice_angstrom": [[11.0, 0.0, 0.0], [-5.5, 9.526, 0.0], [0.0, 0.0, 27.104]], "sites_fractional": [["Mo", 0.1543, 0.6594, 0.0693], ["S", 0.8185, 0.3248, 0.0116], ["S", 0.8172, 0.3221, 0.1264], ["Mo", 0.3206, 0.9933, 0.069], ["S", 0.9869, 0.6598, 0.0122], ["S", 0.9879, 0.6634, 0.1258], ["Mo", 0.1519, 0.159, 0.0696], ["S", 0.8199, 0.8248, 0.0112], ["S", 0.8208, 0.8265, 0.127], ["Mo", 0.3186, 0.4921, 0.0691], ["S", 0.9862, 0.1592, 0.0123], ["S", 0.9852, 0.1584, 0.127], ["Mo", 0.4865, 0.8253, 0.0683], ["S", 0.1529, 0.4922, 0.0117], ["S", 0.1532, 0.4925, 0.1269], ["Mo", 0.4832, 0.322, 0.0691], ["S", 0.1536, 0.9938, 0.0118], ["S", 0.1536, 0.993, 0.1264], ["Mo", 0.6535, 0.6609, 0.0692], ["S", 0.3182, 0.3249, 0.0122], ["S", 0.3191, 0.3264, 0.1268], ["Mo", 0.8194, 0.9913, 0.069], ["S", 0.4861, 0.6575, 0.0113], ["S", 0.4847, 0.6589, 0.1258], ["Mo", 0.6515, 0.1568, 0.0686], ["S", 0.3201, 0.8265, 0.0113], ["S", 0.3215, 0.8275, 0.1265], ["Mo", 0.8212, 0.4916, 0.0697], ["S", 0.4859, 0.1586, 0.0111], ["S", 0.4863, 0.1582, 0.1264], ["Mo", 0.9867, 0.8277, 0.0688], ["S", 0.6526, 0.4916, 0.0139], ["S", 0.6507, 0.4901, 0.125], ["Mo", 0.9858, 0.3251, 0.0693], ["S", 0.6537, 0.9917, 0.0109], ["S", 0.6524, 0.9904, 0.1255], ["La", 0.9484, 0.4184, 0.4007], ["O", 0.919, 0.5722, 0.6083], ["Sr", 0.8351, 0.8619, 0.5142], ["La", 0.4655, 0.0098, 0.5534], ["O", 0.8109, 0.3561, 0.717], ["N", 0.9129, 0.2378, 0.5975], ["La", 0.1981, 0.0397, 0.4774], ["O", 0.2567, 0.9052, 0.2819], ["Sr", 0.724, 0.643, 0.6259], ["N", 0.8731, 0.7179, 0.305], ["Sr", 0.8888, 0.2634, 0.2472], ["N", 0.2966, 0.7734, 0.566], ["Sr", 0.9917, 0.2725, 0.6964], ["Sr", 0.7804, 0.6149, 0.2216], ["O", 0.6565, 0.6048, 0.5294], ["Sr", 0.1014, 0.4984, 0.5877], ["O", 0.3872, 0.978, 0.4559], ["O", 0.5832, 0.4153, 0.2486], ["Sr", 0.5764, 0.8965, 0.4391], ["O", 0.489, 0.1813, 0.3522], ["Sr", 0.0541, 0.9925, 0.2863], ["N", 0.7917, 0.0182, 0.7181], ["Sr", 0.5067, 0.2247, 0.8575], ["Sr", 0.5809, 0.5713, 0.4383], ["N", 0.626, 0.0957, 0.2452], ["Sr", 0.2072, 0.7175, 0.4773], ["N", 0.5419, 0.7149, 0.6426], ["O", 0.7693, 0.1681, 0.4221], ["O", 0.9601, 0.4548, 0.9], ["O", 0.4347, 0.8433, 0.7567], ["O", 0.0371, 0.1327, 0.4925], ["Sr", 0.7274, 0.3107, 0.6261], ["Sr", 0.9856, 0.9433, 0.6983], ["O", 0.8717, 0.0502, 0.3143], ["Sr", 0.2471, 0.2448, 0.7736], ["Sr", 0.0964, 0.828, 0.5885], ["Sr", 0.6798, 0.4488, 0.3289], ["Sr", 0.7285, 0.9728, 0.6268], ["La", 0.2552, 0.9127, 0.7768], ["O", 0.8676, 0.3759, 0.3226], ["O", 0.0626, 0.3178, 0.7833], ["O", 0.7704, 0.4905, 0.4221], ["O", 0.4286, 0.4934, 0.7483], ["La", 0.8813, 0.3722, 0.8132], ["O", 0.3895, 0.6333, 0.4561], ["O", 0.168, 0.8597, 0.6829], ["Sr", 0.4336, 0.1672, 0.2489], ["O", 0.495, 0.5291, 0.3497], ["O", 0.1312, 0.6748, 0.3838], ["O", 0.08, 0.6563, 0.7797], ["O", 0.1713, 0.194, 0.6762], ["O", 0.0266, 0.452, 0.4917], ["N", 0.7392, 0.465, 0.827], ["O", 0.5559, 0.4249, 0.9132], ["O", 0.9562, 0.5062, 0.223], ["Sr", 0.5166, 0.8831, 0.8528], ["Sr", 0.3185, 0.6011, 0.3637], ["Sr", 0.3992, 0.4628, 0.2481], ["O", 0.8125, 0.6746, 0.7143], ["Sr", 0.8901, 0.0638, 0.8104], ["Sr", 0.3581, 0.4425, 0.8996], ["O", 0.2549, 0.5837, 0.2723], ["O", 0.2928, 0.2336, 0.857], ["O", 0.2549, 0.2242, 0.2774], ["O", 0.7577, 0.8301, 0.421], ["N", 0.6946, 0.1382, 0.819], ["O", 0.3336, 0.6366, 0.8635], ["Sr", 0.2599, 0.5708, 0.7792], ["Sr", 0.1708, 0.6987, 0.8977], ["O", 0.9816, 0.7489, 0.8872], ["Sr", 0.4721, 0.6831, 0.5529], ["O", 0.3861, 0.3123, 0.4592], ["Sr", 0.6934, 0.792, 0.3236], ["Sr", 0.8393, 0.5359, 0.5146], ["Sr", 0.9401, 0.7538, 0.4004], ["Sr", 0.8927, 0.7228, 0.8049], ["N", 0.0331, 0.8101, 0.4924], ["Sr", 0.3612, 0.7905, 0.6624], ["La", 0.7849, 0.5405, 0.9102], ["Sr", 0.0956, 0.1602, 0.5888], ["O", 0.134, 0.3554, 0.3958], ["O", 0.3213, 0.9394, 0.8587], ["Sr", 0.1278, 0.006, 0.8882], ["La", 0.628, 0.0897, 0.7379], ["O", 0.2864, 0.0875, 0.5639], ["Sr", 0.6148, 0.4245, 0.7415], ["O", 0.5894, 0.7241, 0.2395], ["O", 0.5404, 0.3798, 0.6421], ["O", 0.9148, 0.9032, 0.6043], ["Sr", 0.6801, 0.1118, 0.3321], ["Sr", 0.4744, 0.3502, 0.5522], ["Sr", 0.3604, 0.4611, 0.6622], ["Sr", 0.3575, 0.1295, 0.6631], ["O", 0.0733, 0.9747, 0.7867], ["La", 0.2152, 0.3873, 0.4783], ["Sr", 0.5765, 0.2374, 0.4411], ["La", 0.8334, 0.1993, 0.5176], ["La", 0.316, 0.9415, 0.3636], ["La", 0.991, 0.6045, 0.6985], ["O", 0.9299, 0.0432, 0.8954], ["O", 0.6511, 0.946, 0.528], ["Sr", 0.0584, 0.6527, 0.2939], ["O", 0.485, 0.8616, 0.3484], ["Sr", 0.434, 0.8406, 0.2489], ["O", 0.1638, 0.5373, 0.6775], ["O", 0.5354, 0.0526, 0.64], ["Sr", 0.3134, 0.2751, 0.3625], ["Sr", 0.9474, 0.089, 0.399], ["Sr", 0.6138, 0.7513, 0.7362], ["O", 0.2817, 0.4183, 0.5635], ["O", 0.14, 0.0146, 0.3861], ["N", 0.699, 0.7936, 0.831], ["N", 0.6526, 0.2573, 0.5314], ["O", 0.4273, 0.1547, 0.7511], ["H", 0.1846, 0.5418, 0.2468], ["H", 0.6216, 0.0991, 0.2074], ["H", 0.6273, 0.774, 0.209], ["H", 0.9901, 0.5297, 0.1897], ["H", 0.9623, 0.3853, 0.9208], ["H", 0.6298, 0.6899, 0.838], ["H", 0.7527, 0.8284, 0.8637], ["H", 0.8966, 0.0534, 0.9269]]}, "structure_after_r2scan": {"lattice_angstrom": [[11.0, 0.0, 0.0], [-5.5, 9.526, 0.0], [0.0, 0.0, 27.104]], "sites_fractional": [["Mo", 0.1361, 0.6404, 0.0689], ["S", 0.7961, 0.3126, 0.0122], ["S", 0.7951, 0.3102, 0.1259], ["Mo", 0.3009, 0.9859, 0.0687], ["S", 0.9677, 0.6508, 0.0134], ["S", 0.9689, 0.6542, 0.124], ["Mo", 0.1304, 0.1479, 0.0695], ["S", 0.795, 0.8136, 0.0095], ["S", 0.7958, 0.8147, 0.128], ["Mo", 0.2929, 0.4766, 0.0685], ["S", 0.9633, 0.1472, 0.012], ["S", 0.9623, 0.1461, 0.1274], ["Mo", 0.4629, 0.8135, 0.0678], ["S", 0.1305, 0.4764, 0.0099], ["S", 0.1321, 0.4766, 0.1276], ["Mo", 0.4591, 0.3064, 0.069], ["S", 0.1316, 0.9827, 0.0113], ["S", 0.1318, 0.9817, 0.1267], ["Mo", 0.6328, 0.6523, 0.0691], ["S", 0.2959, 0.3115, 0.0108], ["S", 0.2965, 0.3136, 0.1273], ["Mo", 0.797, 0.9768, 0.0688], ["S", 0.4629, 0.6447, 0.0108], ["S", 0.4605, 0.6454, 0.1257], ["Mo", 0.6243, 0.144, 0.0686], ["S", 0.2964, 0.8151, 0.011], ["S", 0.2988, 0.8154, 0.1261], ["Mo", 0.7965, 0.4803, 0.0698], ["S", 0.4633, 0.1472, 0.0097], ["S", 0.4631, 0.1457, 0.1278], ["Mo", 0.9596, 0.8214, 0.0685], ["S", 0.6288, 0.48, 0.0139], ["S", 0.6262, 0.4793, 0.1256], ["Mo", 0.9676, 0.3147, 0.0692], ["S", 0.631, 0.9803, 0.0106], ["S", 0.6288, 0.9778, 0.1257], ["La", 0.9562, 0.4222, 0.4003], ["O", 0.9261, 0.5762, 0.6081], ["Sr", 0.843, 0.8659, 0.5138], ["La", 0.4733, 0.0149, 0.5529], ["O", 0.8163, 0.3601, 0.7183], ["N", 0.9234, 0.2445, 0.5987], ["La", 0.2061, 0.0431, 0.4767], ["O", 0.2654, 0.9069, 0.2804], ["Sr", 0.7345, 0.6468, 0.6262], ["N", 0.8802, 0.7191, 0.3033], ["Sr", 0.8992, 0.2609, 0.2486], ["N", 0.305, 0.7779, 0.5665], ["Sr", 0.9995, 0.2781, 0.6969], ["Sr", 0.7875, 0.6157, 0.2196], ["O", 0.6643, 0.6091, 0.5295], ["Sr", 0.1084, 0.5027, 0.5877], ["O", 0.3943, 0.9803, 0.455], ["O", 0.5916, 0.4186, 0.2478], ["Sr", 0.5838, 0.9004, 0.4385], ["O", 0.4958, 0.1847, 0.3511], ["Sr", 0.0628, 0.9958, 0.2865], ["N", 0.7984, 0.019, 0.7176], ["Sr", 0.508, 0.2254, 0.8578], ["Sr", 0.5893, 0.5752, 0.4373], ["N", 0.6359, 0.0989, 0.2451], ["Sr", 0.2142, 0.7209, 0.4759], ["N", 0.5536, 0.7228, 0.6438], ["O", 0.7769, 0.1717, 0.422], ["O", 0.9588, 0.4573, 0.9029], ["O", 0.4408, 0.847, 0.7577], ["O", 0.0445, 0.1369, 0.4926], ["Sr", 0.7342, 0.3152, 0.6267], ["Sr", 0.9924, 0.946, 0.6982], ["O", 0.8795, 0.0546, 0.3135], ["Sr", 0.2517, 0.2475, 0.7739], ["Sr", 0.1027, 0.8327, 0.5884], ["Sr", 0.6889, 0.4519, 0.3281], ["Sr", 0.7364, 0.9786, 0.6259], ["La", 0.2601, 0.9166, 0.7774], ["O", 0.8737, 0.3762, 0.3226], ["O", 0.0671, 0.3219, 0.7837], ["O", 0.7763, 0.4936, 0.4218], ["O", 0.4341, 0.4965, 0.748], ["La", 0.8869, 0.3758, 0.8149], ["O", 0.3988, 0.6386, 0.4561], ["O", 0.1743, 0.8636, 0.6835], ["Sr", 0.4428, 0.1708, 0.2496], ["O", 0.5018, 0.532, 0.348], ["O", 0.1382, 0.6766, 0.3829], ["O", 0.0856, 0.6606, 0.7812], ["O", 0.1796, 0.2, 0.6767], ["O", 0.0323, 0.4547, 0.4922], ["N", 0.7421, 0.4686, 0.8296], ["O", 0.5544, 0.4222, 0.9147], ["O", 0.9599, 0.5026, 0.2221], ["Sr", 0.521, 0.8857, 0.8531], ["Sr", 0.3266, 0.6049, 0.3632], ["Sr", 0.4091, 0.468, 0.2499], ["O", 0.8191, 0.6778, 0.715], ["Sr", 0.896, 0.0659, 0.8109], ["Sr", 0.3561, 0.4425, 0.9006], ["O", 0.2635, 0.5883, 0.2715], ["O", 0.2961, 0.2368, 0.8574], ["O", 0.2643, 0.2281, 0.2771], ["O", 0.7651, 0.8334, 0.4199], ["N", 0.704, 0.1408, 0.8185], ["O", 0.3372, 0.6384, 0.8642], ["Sr", 0.265, 0.5742, 0.7796], ["Sr", 0.1728, 0.7007, 0.897], ["O", 0.982, 0.7506, 0.8889], ["Sr", 0.4817, 0.6868, 0.5521], ["O", 0.3944, 0.3174, 0.4589], ["Sr", 0.7008, 0.7951, 0.3224], ["Sr", 0.847, 0.5409, 0.5141], ["Sr", 0.9473, 0.7572, 0.3994], ["Sr", 0.8981, 0.7273, 0.8059], ["N", 0.0396, 0.8119, 0.4919], ["Sr", 0.3687, 0.7969, 0.6637], ["La", 0.7862, 0.5443, 0.913], ["Sr", 0.1051, 0.1641, 0.5889], ["O", 0.1429, 0.3598, 0.3961], ["O", 0.3267, 0.9439, 0.8602], ["Sr", 0.133, 0.0093, 0.889], ["La", 0.6314, 0.0926, 0.7382], ["O", 0.2935, 0.0912, 0.5644], ["Sr", 0.6198, 0.4275, 0.7416], ["O", 0.5975, 0.7264, 0.2378], ["O", 0.5474, 0.3853, 0.6425], ["O", 0.922, 0.9077, 0.6044], ["Sr", 0.6864, 0.1147, 0.3321], ["Sr", 0.4807, 0.3548, 0.5522], ["Sr", 0.3664, 0.4651, 0.6621], ["Sr", 0.3642, 0.1336, 0.6631], ["O", 0.0775, 0.9788, 0.7872], ["La", 0.2236, 0.3913, 0.4782], ["Sr", 0.5824, 0.2406, 0.4398], ["La", 0.8419, 0.2026, 0.5165], ["La", 0.3224, 0.9435, 0.3622], ["La", 0.9986, 0.6089, 0.6993], ["O", 0.9354, 0.0451, 0.8963], ["O", 0.6608, 0.9519, 0.5279], ["Sr", 0.0665, 0.6538, 0.2923], ["O", 0.4933, 0.8643, 0.3477], ["Sr", 0.4429, 0.8442, 0.2468], ["O", 0.1731, 0.5428, 0.6776], ["O", 0.5422, 0.0569, 0.6393], ["Sr", 0.3204, 0.2779, 0.3623], ["Sr", 0.9553, 0.0926, 0.3984], ["Sr", 0.6207, 0.7533, 0.7379], ["O", 0.2921, 0.4266, 0.5644], ["O", 0.1456, 0.017, 0.3846], ["N", 0.7037, 0.7969, 0.8317], ["N", 0.6545, 0.2572, 0.5313], ["O", 0.4323, 0.1594, 0.7517], ["H", 0.1958, 0.5445, 0.2452], ["H", 0.639, 0.1127, 0.2074], ["H", 0.6469, 0.7877, 0.2105], ["H", 0.9975, 0.5278, 0.1893], ["H", 0.957, 0.3857, 0.924], ["H", 0.6309, 0.6939, 0.8386], ["H", 0.755, 0.8318, 0.8649], ["H", 0.9021, 0.0663, 0.9259]]}, "definitions": "The barrier for holes is the channel's valence edge less the insulator's, and that for electrons is the insulator's conduction edge less the channel's. By our own rule, the glass's valence edge passes over one filled level for every 20 anions, which in oxides usually puts it 0.2 to 0.7 eV under the highest, and with nitrogen can put it further. Its conduction edge passes over up to as many empty levels that are spread over fewer than ten atoms.", "notes_on_the_results": {"caveats": ["Half or more of this design's stacks partly crystallised, so its mean barriers aren't those of a wholly amorphous insulator."], "why_null": "Most of this design's stacks have no gap, so charge can cross their interfaces and pin the line-up. The mean barriers are left null, as are those of each stack with no gap."}, "run_times": ["r²SCAN and HSE06 on the channel in our DFT code, 2 runs (3 to 12 atoms): 8 to 30 s each on 16 vCPUs (AMD EPYC, Intel Xeon).", "melt, quench and vibrations of the glass with PET-MAD, 6 runs (100 atoms): 963 to 1,903 s each on 4 vCPUs (AMD EPYC, Intel Xeon).", "r²SCAN relaxation of the glass in our DFT code, 6 runs (100 atoms): 380 to 931 s each on 16 vCPUs (AMD EPYC, Intel Xeon).", "levels of the glass in our DFT code, once with HSE06 and twice with dielectric-dependent PBE0, 6 runs (100 atoms): 345 to 885 s each on 16 vCPUs (AMD EPYC, Intel Xeon).", "melt and quench of the film with PET-MAD, 16 runs (122 atoms): 843 to 2,478 s each on 4 vCPUs (AMD EPYC, Intel Xeon).", "relaxation of the sheet on the film with PET-MAD and D3, 16 runs (158 atoms): 174 to 564 s each on 4 vCPUs (AMD EPYC, Intel Xeon).", "r²SCAN+rVV10 relaxation of the stack in our DFT code, 16 runs (158 atoms): 90 to 187 s each on 16 vCPUs (AMD EPYC, Intel Xeon)."]}